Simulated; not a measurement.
{"formula": "Ba3NiTa2O9", "space_group": "P-3m1", "property": "the electronic and static permittivities, Born charges and optical vibrations at Γ", "method": {"name": "the dielectric response, starting from the crystal as relaxed in PBE+D3", "program": "our DFT code", "run_in": "PBE+D3", "as_run": ["Our DFT code calculated the response to a field and the vibrations at Γ by perturbation theory in PBE+D3, for the relaxed crystal, in its magnetic order and averaged over that order's domains."], "by_quantity": ["birefringence: PBE+D3, of the electrons alone, at long wavelengths; in size", "refractive index: PBE+D3, of the electrons alone, at long wavelengths"], "in_general": "Perturbation theory gives the electronic permittivity and, except in most magnets, the Born charges. Where it can't take the ground state's functional, another stands in. Harmonic vibrations give the ions' part. Against measurements, r²SCAN's electronic permittivity was typically 5% off (HSE06's 2%), at worst 31% high or 66% low, and the top frequency 3%. Across 120 crystals, r²SCAN's static permittivity was typically 4% off below 20, and 21% above. Our DFT code gives the electrons' response and force constants. A repeat uses VASP. Our own scripts take slopes where runs give only forces or Berry phases, impose symmetry and sum rules, find the modes, and apply Gonze and Lee's formulas."}, "notes": ["Our DFT code calculated the response to a field and the vibrations at Γ by perturbation theory in PBE+D3, for the relaxed crystal, in its magnetic order and averaged over that order's domains."], "structure": {"cell": {"a": 5.757, "c": 7.086}, "sites": [["Ba", "1a", 0, 0, 0], ["Ba", "2d", "1/3", "2/3", 0.3394], ["Ni", "1b", 0, 0, 0.5], ["Ta", "2d", "1/3", "2/3", 0.8229], ["O", "3e", 0.5, 0, 0], ["O", "6i", 0.1704, 0.8296, 0.674]], "relaxed_in": "PBE+D3", "starting_structure": "a measured one from the Crystallography Open Database"}, "values": {"electronic_permittivity": 5.38, "static_permittivity": 28.1, "refractive_index": 2.32, "birefringence": 0.007, "lowest_optical_vibration_at_Γ_in_cm⁻¹": 95, "highest_vibration_at_Γ_without_the_longitudinal_shift_in_cm⁻¹": 792, "highest_vibration_at_Γ_with_the_longitudinal_shift_in_cm⁻¹": 792}, "notes_on_the_results": {"notes": ["Electronic permittivity ε∞, with the ions held: 5.39 in the plane of a and b and 5.36 along c, with a mean of 5.38. Well below the gap and above the vibrations, the mean gives a refractive index of 2.320, and the birefringence is 0.007, with the lower index for a field along c.", "Born charges in e, as means over directions: Ba1 +2.83 (principal values +2.52, +2.99 and +2.99), Ba2 +2.85, Ni +2.27, Ta +6.94, O1 −3.08 (principal values −5.42, −1.93 and −1.89), O2 −2.57 (principal values −4.02, −1.85 and −1.84).", "Static permittivity, with the ions free and the cell held: 29.7 in the plane of a and b and 25.1 along c, with a mean of 28.1. Of the 22.7 that the ions add to the mean, 7.41 comes from the vibration at 230 cm⁻¹ (kinetic energy 64% O and 33% Ni), 3.26 from that at 217 cm⁻¹ (36% O, 36% Ni and 26% Ta) and 3.15 from that at 272 cm⁻¹ (68% O and 28% Ta). The lowest vibration that adds 0.1 or more is at 95 cm⁻¹ (90% Ba), and adds 0.14. The polar vibrations' mean frequency, weighted by what each adds and taken over inverse squares, is 190 cm⁻¹.", "Optical vibrations at Γ, without the longitudinal shift, run from 95 to 792 cm⁻¹, and number 42. The lowest one's kinetic energy is 90% Ba, and the highest one's 100% O. With the field that a long polar wave brings, the highest frequency in any direction is 792 cm⁻¹."]}, "run_times": {"this_calculation": ["Our DFT code, PBE+D3 DFPT Γ-point phonons, permittivity and Born charges with their ground state (30 atoms, 36 k-points, 144-point k-mesh for the field's response in a reduced basis, spin-polarised): 56 min on 16 vCPUs (AMD EPYC)."]}}